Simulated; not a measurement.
{"formula": "UPd2Ge2", "space_group": "I4/mmm", "property": "orbital make-up of the electronic states", "method": {"name": "r²SCAN, with Löwdin's projections of the states", "program": "our DFT code", "known_error": "In our tests on 61 crystals, our DFT code and VASP agreed within 0.05 eV on a centre and 1 point on a share nine times in ten, but another choice of orbitals often changes a share by 10 to 60% of itself, and typically moves a centre by 0.1 eV, or by 0.3 for an early metal's d and 0.7 for a metal's p."}, "notes": ["Our DFT code projects the states on free atoms' orbitals, made orthogonal by Löwdin's method, and our own script averages over energy, so counts and shares are approximate.", "A shell's centre is the mean energy of the middle 80% of its filled states, over all its element's atoms, and its marks are the means around their 10% and 90% points. Its count includes its share of the bonds, so a formally empty shell has one too.", "Energies are from the Fermi level, and states are counted down to −12 eV, or −17 for U 6d, Ge 4s and Ge 4p. A shell may have gaps between its marks, so its centre is a mean and needn't be a level. Weight in a distant band can pull a mark far out, and the centre too.", "In reality the 5f states of U are much changed by spin–orbit coupling and by correlation, which are left out, so their figures are only a rough guide.", "Densities of states are of both spins, and are converged to about 5%, except beside narrow peaks and in dips. Those at the Fermi level are averaged over about 0.1 eV, so beside a steep edge they take in its tail.", "The rest of the states lies in shells that aren't named, such as most elements' outer s, or in no orbital, as between the atoms. Most metals' empty p shells aren't projected on, so their neighbours' counts and shares take in part of that weight.", "The d shell of U is wide enough to take in part of the neighbours' states, so its weight in the filled states and at the Fermi level can be too high.", "The remaining notes are on the crystal's structure and ground state.", "A partly filled 5f shell has several states in r²SCAN, and a calculation can end in one that is up to 0.1 eV per atom above the lowest, with another gap and another ranking of the magnetic orders. In our tests, r²SCAN's volumes for metals with moments on uranium ran from 4% too small to 7% too large.", "DFT can miss strong correlation in the 5f bands of uranium, so the real states at the Fermi level may be quite different.", "r²SCAN can give a metal moments that are too large, or that the real one lacks, and can choose the wrong order."], "caution": "The crystal's structure or ground state is in some doubt; see the notes after the results.", "structure": {"cell": {"a": 4.209, "c": 10.454}, "sites": [["U", "2a", 0, 0, 0], ["Pd", "4d", 0, 0.5, 0.25], ["Ge", "4e", 0, 0, 0.3831]], "relaxed_in": "r²SCAN", "starting_structure": "a calculated one from the Materials Project"}, "values": {"filled_shells": {"U 6d": {"electrons_per_atom": 2.5, "centre_eV": -2.8, "lower_mark_eV": -8.5, "upper_mark_eV": -0.3}, "U 5f": {"electrons_per_atom": 2.9, "centre_eV": -0.43, "lower_mark_eV": -1.8, "upper_mark_eV": -0.2}, "Pd 4d": {"electrons_per_atom": 9.3, "centre_eV": -3.44, "lower_mark_eV": -5.0, "upper_mark_eV": -1.5}, "Ge 4s": {"electrons_per_atom": 1.3, "centre_eV": -9.18, "lower_mark_eV": -10.7, "upper_mark_eV": -3.9}, "Ge 4p": {"electrons_per_atom": 2.8, "centre_eV": -3.36, "lower_mark_eV": -6.2, "upper_mark_eV": -0.6}}, "states_at_the_fermi_level_per_eV_per_atom": 0.66, "mean_states_per_eV_per_atom_in_ranges_from_the_fermi_level": {"−1.5 to 0 eV": 0.96, "−0.3 to 0 eV": 1.01, "0 to 0.3 eV": 0.6, "0 to 1.5 eV": 0.71}, "shares_at_the_fermi_level_percent": {"U 5f": 35, "Pd 4d": 21, "Ge 4p": 19, "U 6d": 17, "Ge 4s": 3, "the rest": 5}, "states_at_the_fermi_level_per_eV_per_atom_of_its_element": {"U 6d": 0.55, "U 5f": 1.14, "Pd 4d": 0.35, "Ge 4s": 0.048, "Ge 4p": 0.32}}, "ground_state": {"method": "r²SCAN", "program": "our DFT code", "energy_above_hull_meV_per_atom": 0, "magnetic_order": "antiferromagnetic"}, "notes_on_the_results": {"notes": ["Within 1.5 eV of the Fermi level the density of states, per eV and atom and averaged over about 0.1 eV, is highest (2.48) at −0.40 eV. It stays above half of that from −0.58 to −0.23 eV. Within 1.5 eV of the Fermi level it is lowest (0.31) at +0.75 eV.", "The remaining notes are on the crystal's structure and ground state.", "The ground state's moments on uranium are the spins alone, without the orbital moments that spin–orbit coupling brings. The real moments on uranium, and their order, may be quite different, and in many such metals they vanish.", "In its magnetic order, a distortion strains the crystal by up to 0.8% and shifts atoms by up to 0.02 Å, which is averaged out in the structure that is given."]}, "run_times": {"this_property": ["Our DFT code, r²SCAN single point with density of states (10 atoms, 405 k-points, 2,601-point k-mesh for the density of states, spin-polarised): 58 s on 16 vCPUs (AMD EPYC)."]}}